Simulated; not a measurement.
{"series": "Monolayers with CH₃ on the site of an anion", "what_changes": "the host", "about": "These values are gathered from the members' own records, and the series may have further members that aren't given here. A pair of members is compared in the methods that have both. The methods disagree on it if two put it in opposite orders, each by more than any stated margin, and it's otherwise too close to tell if one is within that margin. Signs are counted likewise. A percentage is null where the mean size is within the margin. Agreement between methods doesn't show that they're right.", "quantities": [{"quantity": "the neutral defect's formation energy, with every element from its own phase, in eV", "methods_and_checks": ["Plane-wave DFT, of single defects or pairs in free-standing monolayers, in cells of 72 to 252 sites at Γ, with no spin–orbit coupling. Each charge's lowest shape and spin was searched for, and charged cells are corrected to a lone defect. HSE06, r²SCAN+rVV10 and rev-vdW-DF2 are relaxed on their own lattices. The screened hybrid, whose exact exchange follows the sheet's screening, is a single point on HSE06's structure. X_Y is X on a site of Y, v a vacancy, ad an adatom and i an interstitial. The levels missed their lab check, by about 15% of the gap against 12 that were measured on substrates, and ordered those no better than chance. HSE06's type of doping was right in 24 of 26 cases. No formation energy was checked against a measurement."], "members": [{"member": "CH₃_S in MoS₂", "note": "At the charge 0 the same atoms were 0.1 eV lower as another defect, in HSE06, which isn't counted.", "HSE06": 3.0, "r²SCAN+rVV10": 2.97, "rev-vdW-DF2": 3.11}, {"member": "CH₃_S in WS₂", "note": "At the charge 0 the same atoms were 0.7 eV lower as another defect, in HSE06, which isn't counted.", "HSE06": 3.37, "r²SCAN+rVV10": 3.31, "rev-vdW-DF2": 3.39}, {"member": "CH₃_Se in WSe₂", "note": "At the charge 0 the same atoms were 0.9 eV lower as another defect, in HSE06, which isn't counted.", "HSE06": 3.16, "r²SCAN+rVV10": 3.04, "rev-vdW-DF2": 3.08}, {"member": "CH₃_Se in MoSe₂", "note": "At the charge 0 the same atoms were 0.3 eV lower as another defect, in HSE06, which isn't counted.", "HSE06": 2.87, "r²SCAN+rVV10": 2.79, "rev-vdW-DF2": 2.89}, {"member": "CH₃_Te in MoTe₂", "note": "At the charge 0 the same atoms were 0.2 eV lower as another defect, in HSE06, which isn't counted.", "HSE06": 2.25, "r²SCAN+rVV10": 2.14, "rev-vdW-DF2": 2.15}, {"member": "CH₃_N in h-BN", "note": "At the charge 0 the same atoms were 0.8 eV lower as another defect, in HSE06, which isn't counted. The defect bends or strains the whole cell, so its energies depend on the cell's size, and a substrate would change them.", "HSE06": 3.42, "r²SCAN+rVV10": 3.48, "rev-vdW-DF2": 3.46}, {"member": "CH₃_Se in InSe", "HSE06": 2.55, "r²SCAN+rVV10": 2.46, "rev-vdW-DF2": 2.24}, {"member": "CH₃_S in HfS₂", "note": "A carrier spreads over the cell, so this value depends on the cell's size. In r²SCAN+rVV10 it moves by +0.08 eV from Γ to the zone's boundary.", "HSE06": 2.55, "r²SCAN+rVV10": 2.36, "rev-vdW-DF2": 2.23}, {"member": "CH₃_Se in PtSe₂", "HSE06": 1.97, "r²SCAN+rVV10": 1.91, "rev-vdW-DF2": 1.88}, {"member": "CH₃_S in SnS₂", "note": "The defect overlaps its images, so this value depends on the cell's size. In r²SCAN+rVV10 it moves by +0.15 eV from Γ to the zone's boundary. In r²SCAN+rVV10 and rev-vdW-DF2 a carrier spreads over the cell, unlike in HSE06. At the charge 0, r²SCAN+rVV10 has another shape or spin than HSE06, and rev-vdW-DF2 starts from that.", "HSE06": 1.59, "r²SCAN+rVV10": 1.59, "rev-vdW-DF2": 1.28}], "agreement": {"margin": 0.1, "all methods": {"on_each_member's_sign": {"agree": 10, "disagree": 0}, "on_each_pair's_order": {"agree": 40, "disagree": 0, "too_close_to_tell": 5}}, "r²SCAN+rVV10 against HSE06": {"on_each_member's_sign": {"agree": 10, "disagree": 0}, "on_each_pair's_order": {"agree": 42, "disagree": 0, "too_close_to_tell": 3}, "mean_difference": -0.068, "mean_absolute_difference_as_percent_of_the_mean_size": 3.0, "mean_absolute_difference_in_changes_between_members_as_percent_of_their_mean_size": 11.1}, "rev-vdW-DF2 against HSE06": {"on_each_member's_sign": {"agree": 10, "disagree": 0}, "on_each_pair's_order": {"agree": 40, "disagree": 0, "too_close_to_tell": 5}, "mean_difference": -0.102, "mean_absolute_difference_as_percent_of_the_mean_size": 5.2, "mean_absolute_difference_in_changes_between_members_as_percent_of_their_mean_size": 25.7}}}, {"quantity": "the (+1/0) level, in eV above the middle of each method's own gap", "methods_and_checks": ["Plane-wave DFT, of single defects or pairs in free-standing monolayers, in cells of 72 to 252 sites at Γ, with no spin–orbit coupling. Each charge's lowest shape and spin was searched for, and charged cells are corrected to a lone defect. HSE06, r²SCAN+rVV10 and rev-vdW-DF2 are relaxed on their own lattices. The screened hybrid, whose exact exchange follows the sheet's screening, is a single point on HSE06's structure. X_Y is X on a site of Y, v a vacancy, ad an adatom and i an interstitial. The levels missed their lab check, by about 15% of the gap against 12 that were measured on substrates, and ordered those no better than chance. HSE06's type of doping was right in 24 of 26 cases. No formation energy was checked against a measurement."], "members": [{"member": "CH₃_S in MoS₂", "note": "HSE06's gap is 2.22 eV. At the charge 0 the same atoms were 0.1 eV lower as another defect, in HSE06, which isn't counted.", "HSE06": 0.03, "screened hybrid": 0.05, "r²SCAN+rVV10": 0.04, "rev-vdW-DF2": 0.09}, {"member": "CH₃_S in WS₂", "note": "HSE06's gap is 2.36 eV. At the charge 0 the same atoms were 0.7 eV lower as another defect, in HSE06, which isn't counted.", "HSE06": 0.08, "screened hybrid": 0.07, "r²SCAN+rVV10": 0.07, "rev-vdW-DF2": 0.06}, {"member": "CH₃_Se in WSe₂", "note": "HSE06's gap is 2.08 eV. In HSE06 at the charge +1 the group has parted, so this level includes breaking its bond. At the charge 0 the same atoms were 0.9 eV lower as another defect, in HSE06, which isn't counted.", "HSE06": 0.11, "screened hybrid": 0.14, "r²SCAN+rVV10": 0.16, "rev-vdW-DF2": 0.22}, {"member": "CH₃_Se in MoSe₂", "note": "HSE06's gap is 1.98 eV. At the charge 0 the same atoms were 0.3 eV lower as another defect, in HSE06, which isn't counted.", "HSE06": 0.01, "screened hybrid": 0.03, "r²SCAN+rVV10": 0.04, "rev-vdW-DF2": 0.1}, {"member": "CH₃_Te in MoTe₂", "note": "HSE06's gap is 1.57 eV. At the charge 0 the same atoms were 0.2 eV lower as another defect, in HSE06, which isn't counted.", "HSE06": -0.1, "screened hybrid": -0.02, "r²SCAN+rVV10": -0.03, "rev-vdW-DF2": 0.02}, {"member": "CH₃_N in h-BN", "note": "HSE06's gap is 5.67 eV. At the charge +1 the carrier is lower when spread over the cell in HSE06 and r²SCAN+rVV10, where a higher state that holds it is counted. At the charge 0 the same atoms were 0.8 eV lower as another defect, in HSE06, which isn't counted. In HSE06 the charge +1 is never the lowest (negative U).", "HSE06": -3.67, "screened hybrid": -3.57, "r²SCAN+rVV10": -3.71, "rev-vdW-DF2": -3.28}, {"member": "CH₃_Se in InSe", "note": "HSE06's gap is 2.27 eV.", "HSE06": 0.21, "screened hybrid": 0.21, "r²SCAN+rVV10": 0.02, "rev-vdW-DF2": 0.11}, {"member": "CH₃_S in HfS₂", "note": "HSE06's gap is 2.18 eV. A carrier spreads over the cell, so this is a shallow, band-like level whose depth is mostly set by the cell's size, above all in the screened hybrid. In r²SCAN+rVV10 it moves by +0.05 eV from Γ to the zone's boundary.", "HSE06": 0.82, "screened hybrid": 0.85, "r²SCAN+rVV10": 0.58, "rev-vdW-DF2": 0.39}, {"member": "CH₃_Se in PtSe₂", "note": "HSE06's gap is 1.98 eV.", "HSE06": -0.49, "screened hybrid": -0.45, "r²SCAN+rVV10": -0.46, "rev-vdW-DF2": -0.44}, {"member": "CH₃_S in SnS₂", "note": "HSE06's gap is 2.52 eV. The defect overlaps its images, so this value depends on the cell's size. In r²SCAN+rVV10 it moves by +0.13 eV from Γ to the zone's boundary. In r²SCAN+rVV10, rev-vdW-DF2 and r²SCAN+rVV10 with spin–orbit coupling a carrier spreads over the cell, unlike in HSE06. At the charge 0, r²SCAN+rVV10 has another shape or spin than HSE06, and rev-vdW-DF2 starts from that.", "HSE06": 0.76, "screened hybrid": 0.74, "r²SCAN+rVV10": 0.59, "rev-vdW-DF2": 0.37}], "agreement": {"margin": 0.1, "all methods": {"on_each_member's_sign": {"agree": 5, "disagree": 0, "too_close_to_tell": 5}, "on_each_pair's_order": {"agree": 30, "disagree": 0, "too_close_to_tell": 15}}, "screened hybrid against HSE06": {"on_each_member's_sign": {"agree": 6, "disagree": 0, "too_close_to_tell": 4}, "on_each_pair's_order": {"agree": 34, "disagree": 0, "too_close_to_tell": 11}, "mean_difference": 0.029, "mean_absolute_difference_as_percent_of_the_mean_size": 5.6, "mean_absolute_difference_in_changes_between_members_as_percent_of_their_mean_size": 3.8}, "r²SCAN+rVV10 against HSE06": {"on_each_member's_sign": {"agree": 5, "disagree": 0, "too_close_to_tell": 5}, "on_each_pair's_order": {"agree": 30, "disagree": 0, "too_close_to_tell": 15}, "mean_difference": -0.046, "mean_absolute_difference_as_percent_of_the_mean_size": 13.4, "mean_absolute_difference_in_changes_between_members_as_percent_of_their_mean_size": 11.2}, "rev-vdW-DF2 against HSE06": {"on_each_member's_sign": {"agree": 6, "disagree": 0, "too_close_to_tell": 4}, "on_each_pair's_order": {"agree": 30, "disagree": 0, "too_close_to_tell": 15}, "mean_difference": -0.012, "mean_absolute_difference_as_percent_of_the_mean_size": 28.0, "mean_absolute_difference_in_changes_between_members_as_percent_of_their_mean_size": 24.2}}}, {"quantity": "the (0/-1) level, in eV above the middle of each method's own gap", "methods_and_checks": ["Plane-wave DFT, of single defects or pairs in free-standing monolayers, in cells of 72 to 252 sites at Γ, with no spin–orbit coupling. Each charge's lowest shape and spin was searched for, and charged cells are corrected to a lone defect. HSE06, r²SCAN+rVV10 and rev-vdW-DF2 are relaxed on their own lattices. The screened hybrid, whose exact exchange follows the sheet's screening, is a single point on HSE06's structure. X_Y is X on a site of Y, v a vacancy, ad an adatom and i an interstitial. The levels missed their lab check, by about 15% of the gap against 12 that were measured on substrates, and ordered those no better than chance. HSE06's type of doping was right in 24 of 26 cases. No formation energy was checked against a measurement."], "members": [{"member": "CH₃_S in MoS₂", "note": "HSE06's gap is 2.22 eV. At the charge 0 the same atoms were 0.1 eV lower as another defect, in HSE06, which isn't counted.", "HSE06": 0.98, "screened hybrid": 0.99, "r²SCAN+rVV10": 0.98, "rev-vdW-DF2": 1.02}, {"member": "CH₃_S in WS₂", "note": "HSE06's gap is 2.36 eV. At the charge 0 the same atoms were 0.7 eV lower as another defect, in HSE06, which isn't counted.", "HSE06": 0.97, "screened hybrid": 0.97, "r²SCAN+rVV10": 0.92, "rev-vdW-DF2": 0.75}, {"member": "CH₃_Se in WSe₂", "note": "HSE06's gap is 2.08 eV. At the charge 0 the same atoms were 0.9 eV lower as another defect, in HSE06, which isn't counted.", "HSE06": 0.82, "screened hybrid": 0.81, "r²SCAN+rVV10": 0.76, "rev-vdW-DF2": 0.58}, {"member": "CH₃_Se in MoSe₂", "note": "HSE06's gap is 1.98 eV. At the charge 0 the same atoms were 0.3 eV lower as another defect, in HSE06, which isn't counted.", "HSE06": 0.81, "screened hybrid": 0.84, "r²SCAN+rVV10": 0.85, "rev-vdW-DF2": 0.9}, {"member": "CH₃_Te in MoTe₂", "note": "HSE06's gap is 1.57 eV. At the charge 0 the same atoms were 0.2 eV lower as another defect, in HSE06, which isn't counted. At the charge -1 the same atoms were 1.4 eV lower as another defect, in r²SCAN+rVV10's rough search, which isn't counted.", "HSE06": 0.44, "screened hybrid": 0.56, "r²SCAN+rVV10": 0.55, "rev-vdW-DF2": 0.68}, {"member": "CH₃_N in h-BN", "note": "HSE06's gap is 5.67 eV. At the charge -1 the carrier is lower when spread over the cell in HSE06, where a higher state that holds it is counted. At the charge 0 the same atoms were 0.8 eV lower as another defect, in HSE06, which isn't counted. In HSE06 the charge -1 is never the lowest (negative U).", "HSE06": 3.72, "screened hybrid": 3.87, "r²SCAN+rVV10": 3.26, "rev-vdW-DF2": 3.36}, {"member": "CH₃_Se in InSe", "note": "HSE06's gap is 2.27 eV.", "HSE06": 0.34, "screened hybrid": 0.33, "r²SCAN+rVV10": 0.25, "rev-vdW-DF2": 0.35}, {"member": "CH₃_S in HfS₂", "note": "No such level was found in or near the gap."}, {"member": "CH₃_Se in PtSe₂", "note": "HSE06's gap is 1.98 eV.", "HSE06": 0.25, "screened hybrid": 0.32, "r²SCAN+rVV10": 0.36, "rev-vdW-DF2": 0.43}, {"member": "CH₃_S in SnS₂", "note": "HSE06's gap is 2.52 eV. In r²SCAN+rVV10, rev-vdW-DF2 and r²SCAN+rVV10 with spin–orbit coupling a carrier spreads over the cell, unlike in HSE06. At the charge 0, r²SCAN+rVV10 has another shape or spin than HSE06, and rev-vdW-DF2 starts from that.", "HSE06": 1.11, "screened hybrid": 1.17, "r²SCAN+rVV10": 1.14, "rev-vdW-DF2": 0.97}], "agreement": {"margin": 0.1, "all methods": {"on_each_member's_sign": {"agree": 9, "disagree": 0}, "on_each_pair's_order": {"agree": 27, "disagree": 1, "too_close_to_tell": 8}}, "screened hybrid against HSE06": {"on_each_member's_sign": {"agree": 9, "disagree": 0}, "on_each_pair's_order": {"agree": 32, "disagree": 0, "too_close_to_tell": 4}, "mean_difference": 0.0467, "mean_absolute_difference_as_percent_of_the_mean_size": 4.9, "mean_absolute_difference_in_changes_between_members_as_percent_of_their_mean_size": 7.0}, "r²SCAN+rVV10 against HSE06": {"on_each_member's_sign": {"agree": 9, "disagree": 0}, "on_each_pair's_order": {"agree": 31, "disagree": 0, "too_close_to_tell": 5}, "mean_difference": -0.0411, "mean_absolute_difference_as_percent_of_the_mean_size": 10.1, "mean_absolute_difference_in_changes_between_members_as_percent_of_their_mean_size": 18.1}, "rev-vdW-DF2 against HSE06": {"on_each_member's_sign": {"agree": 9, "disagree": 0}, "on_each_pair's_order": {"agree": 27, "disagree": 1, "too_close_to_tell": 8}, "mean_difference": -0.0444, "mean_absolute_difference_as_percent_of_the_mean_size": 16.1, "mean_absolute_difference_in_changes_between_members_as_percent_of_their_mean_size": 25.6}}}]}